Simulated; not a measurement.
{"series": "on hydroxylated wurtzite ZnO(0001), with 5.6 bridging OH per nm²: first ZnEt₂ binds at O–H and loses Et as C₂H₆; and in this step a molecule puts one oxygen into the grafted atom's bond to Et", "what_changes": "the molecule", "about": "These values are gathered from the members' own records, and the series may have further members that aren't given here. A pair of members is compared in the methods that have both. The methods disagree on it if two put it in opposite orders, each by more than any stated margin, and it's otherwise too close to tell if one is within that margin. Signs are counted likewise. A percentage is null where the mean size is within the margin. Agreement between methods doesn't show that they're right.", "quantities": [{"quantity": "the adsorption energy, in eV", "methods_and_checks": ["Plane-wave PAW DFT on slabs in the DFT code, with no zero-point terms. A learned potential proposed the structures, r²SCAN+rVV10 converged them, and any other method is a single point on those. This sort of step hasn't been checked against measurements. Where 17 of our saddles' energies from the gas were set against experiments, mostly for small molecules on silicon and metals, r²SCAN+rVV10 was off by 0.38 eV on average (70% of their mean size), and too low in 16. On the same structures the error was 0.30 eV (55%) in rev-vdW-DF2, 0.28 eV (51%) in RPBE. RPBE has no dispersion term, so can put a state that dispersion binds, as it does a large adsorbed molecule, far too high. The methods' agreement is therefore also counted without it."], "members": [{"member": "H₂O₂", "note": "Its own record lists a doubt. In its adsorbed state a bond of the surface's own has already changed. Its path starts with one bond already parted, for which no saddle was located. Its barrier is out of a deeper well, in which a bond has already changed.", "r²SCAN+rVV10": -1.61, "HSE06-D3(BJ)": -1.47, "rev-vdW-DF2": -1.42, "RPBE": -0.64}, {"member": "N₂O", "note": "Its own record lists a doubt.", "r²SCAN+rVV10": -0.38, "HSE06-D3(BJ)": -0.29, "rev-vdW-DF2": -0.22, "RPBE": 0.3, "ωB97M-V": -0.37}], "agreement": {"margin": 0.03, "all methods but RPBE": {"on_each_member's_sign": {"agree": 2, "disagree": 0}, "on_each_pair's_order": {"agree": 1, "disagree": 0}}, "all methods": {"on_each_member's_sign": {"agree": 1, "disagree": 1}, "on_each_pair's_order": {"agree": 1, "disagree": 0}}, "HSE06-D3(BJ) against r²SCAN+rVV10": {"on_each_member's_sign": {"agree": 2, "disagree": 0}, "on_each_pair's_order": {"agree": 1, "disagree": 0}, "mean_difference": 0.115, "mean_absolute_difference_as_percent_of_the_mean_size": 11.6, "mean_absolute_difference_in_changes_between_members_as_percent_of_their_mean_size": 4.1}, "rev-vdW-DF2 against r²SCAN+rVV10": {"on_each_member's_sign": {"agree": 2, "disagree": 0}, "on_each_pair's_order": {"agree": 1, "disagree": 0}, "mean_difference": 0.175, "mean_absolute_difference_as_percent_of_the_mean_size": 17.6, "mean_absolute_difference_in_changes_between_members_as_percent_of_their_mean_size": 2.4}, "RPBE against r²SCAN+rVV10": {"on_each_member's_sign": {"agree": 1, "disagree": 1}, "on_each_pair's_order": {"agree": 1, "disagree": 0}, "mean_difference": 0.825, "mean_absolute_difference_as_percent_of_the_mean_size": 82.9, "mean_absolute_difference_in_changes_between_members_as_percent_of_their_mean_size": 23.6}}}, {"quantity": "the reaction energy, in eV", "methods_and_checks": ["Plane-wave PAW DFT on slabs in the DFT code, with no zero-point terms. A learned potential proposed the structures, r²SCAN+rVV10 converged them, and any other method is a single point on those. This sort of step hasn't been checked against measurements. Where 17 of our saddles' energies from the gas were set against experiments, mostly for small molecules on silicon and metals, r²SCAN+rVV10 was off by 0.38 eV on average (70% of their mean size), and too low in 16. On the same structures the error was 0.30 eV (55%) in rev-vdW-DF2, 0.28 eV (51%) in RPBE. RPBE has no dispersion term, so can put a state that dispersion binds, as it does a large adsorbed molecule, far too high. The methods' agreement is therefore also counted without it."], "members": [{"member": "H₂O₂", "note": "Its own record lists a doubt. Its barrier is out of a deeper well, in which a bond has already changed.", "r²SCAN+rVV10": -3.79, "HSE06-D3(BJ)": -3.82, "rev-vdW-DF2": -3.58, "RPBE": -3.27}, {"member": "N₂O", "note": "Its own record lists a doubt.", "r²SCAN+rVV10": -3.06, "HSE06-D3(BJ)": -3.2, "rev-vdW-DF2": -2.84, "RPBE": -2.53}], "agreement": {"margin": 0.03, "all methods but RPBE": {"on_each_member's_sign": {"agree": 2, "disagree": 0}, "on_each_pair's_order": {"agree": 1, "disagree": 0}}, "all methods": {"on_each_member's_sign": {"agree": 2, "disagree": 0}, "on_each_pair's_order": {"agree": 1, "disagree": 0}}, "HSE06-D3(BJ) against r²SCAN+rVV10": {"on_each_member's_sign": {"agree": 2, "disagree": 0}, "on_each_pair's_order": {"agree": 1, "disagree": 0}, "mean_difference": -0.085, "mean_absolute_difference_as_percent_of_the_mean_size": 2.5, "mean_absolute_difference_in_changes_between_members_as_percent_of_their_mean_size": 15.1}, "rev-vdW-DF2 against r²SCAN+rVV10": {"on_each_member's_sign": {"agree": 2, "disagree": 0}, "on_each_pair's_order": {"agree": 1, "disagree": 0}, "mean_difference": 0.215, "mean_absolute_difference_as_percent_of_the_mean_size": 6.3, "mean_absolute_difference_in_changes_between_members_as_percent_of_their_mean_size": 1.4}, "RPBE against r²SCAN+rVV10": {"on_each_member's_sign": {"agree": 2, "disagree": 0}, "on_each_pair's_order": {"agree": 1, "disagree": 0}, "mean_difference": 0.525, "mean_absolute_difference_as_percent_of_the_mean_size": 15.3, "mean_absolute_difference_in_changes_between_members_as_percent_of_their_mean_size": 1.4}}}]}